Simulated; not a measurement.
{"formula": "Ag8SnSe6", "space_group": "Pmn2_1", "property": "surface energy and band edges", "of": {"face": "(0 1 0)", "termination": "half a plane of Se, with 2 Ag at 0.87 Å beneath it as cut"}, "method": {"name": "r²SCAN on a slab", "program": "dft"}, "notes": ["The cut leaves half of one plane on each side, and a face that ends in a whole plane can have very different values.", "The cut breaks 11.3 Ag–Se (2.64 to 3.13 Å) bonds per nm², besides 4.5 Ag–Ag (3.36 Å) and 4.5 Ag–Se (3.48 Å) contacts, for the two new faces together.", "The slab is bare and stoichiometric. A learned potential (PET-OMat) chose its cut and starting positions, from which r²SCAN relaxed it, with its middle held.", "The values leave out spin–orbit coupling.", "The remaining notes are on the crystal's structure and ground state.", "r²SCAN puts Cu's and Ag's filled d levels too high, so such a compound's gap is typically 0.6 to 1.1 eV too narrow, and can close."], "caution": "Some of these results are doubtful; see the notes after them.", "values": {"surface_energy_J_per_m2": null, "ionisation_energy_eV": null, "electron_affinity_eV": null}, "structure": {"cell": {"a": 8.057, "b": 7.843, "c": 11.028}, "sites": [["Ag", "2a", 0, 0.1224, 0], ["Ag", "2a", 0, 0.2096, 0.4288], ["Ag", "4b", 0.2181, 0.6663, 0.0978], ["Ag", "4b", 0.212, 0.612, 0.8244], ["Ag", "4b", 0.1921, 0.0338, 0.2226], ["Sn", "2a", 0, 0.7486, 0.475], ["Se", "2a", 0, 0.3128, 0.2031], ["Se", "2a", 0, 0.5007, 0.6225], ["Se", "2a", 0, 0.7915, 0.9561], ["Se", "2a", 0, 1.0051, 0.613], ["Se", "4b", 0.2405, 0.2538, 0.8479]], "relaxed_in": "r²SCAN", "starting_structure": "a measured one from the Crystallography Open Database", "slab": {"atoms": 90, "thickness_A": 23.5, "surface_cell": {"a": 8.06, "b": 11.03, "gamma": 90.0}}}, "ground_state": {"method": "r²SCAN", "program": "dft", "energy_above_hull_meV_per_atom": 0, "magnetic_order": "none"}, "notes_on_the_results": {"notes": ["More than 3.5 Å below the face, neighbouring atoms move 0.6 Å against each other as the slab relaxes, so it may no longer be a piece of this crystal. So its figures are unreliable, and none is given as a value.", "The remaining notes are on the crystal's structure and ground state.", "The crystal's relaxation moved far from the starting structure."], "on_the_method": {"known_error": "None applies, since it gives no value."}}, "run_times": {"this_property": ["The learned potential PET-OMat, first guess at the structure, which DFT may not use (30 atoms): 13 s on 4 vCPUs (AMD EPYC).", "The learned potential PET-OMat, screening and relaxations of candidate slabs, 4 runs (at most 128 atoms): from 1.7 min (1 face) to 12 min (12 faces) on 16 vCPUs, summing to 20 min.", "r²SCAN relaxation in a fixed cell, 6 runs (cell with vacuum): from 40 s (60 atoms, 6 k-points, 6 steps) to 2.6 min (90 atoms, 6 k-points, 8 steps) on 16 vCPUs, summing to 9.3 min.", "r²SCAN single point, 14 runs: from 20 s (30 atoms, 54 k-points) to 4.6 min (60 atoms, 49 k-points, cell with vacuum) on 16 vCPUs, summing to 19 min.", "r²SCAN single point with band energies, 4 runs: from 23 s (30 atoms, 36 k-points, bands at 1 k-point) to 12 min (90 atoms, 12 k-points, bands at 14 k-points, cell with vacuum) on 16 vCPUs, summing to 18 min.", "r²SCAN single point with band energies (30 atoms, 24 k-points, bands at 1 k-point): 84 s on 4 vCPUs (Intel Xeon).", "HSE06 single point with band energies (30 atoms, 24 k-points, bands at 1 k-point): 2.4 min on 32 vCPUs (Intel Xeon).", "HSE06 single point (30 atoms, 24 k-points): 3.8 min on 32 vCPUs (AMD EPYC).", "HSE06 single point (60 atoms, 4 k-points, cell with vacuum): 11 min on 16 vCPUs (Intel Xeon).", "Together these used 24 vCPU-hours.", "These runs were for 4 cuts of its faces together."]}}